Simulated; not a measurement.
{"formula": "Tl2ReOCl5", "space_group": "I4mm", "property": "orbital make-up of the electronic states", "method": {"name": "r²SCAN+rVV10, with Löwdin's projections of the states", "program": "our DFT code", "known_error": "In our tests on 61 crystals, our DFT code and VASP agreed within 0.05 eV on a centre and 1 point on a share nine times in ten, but another choice of orbitals often changes a share by 10 to 60% of itself, and typically moves a centre by 0.1 eV, or by 0.3 for an early metal's d and 0.7 for a metal's p."}, "notes": ["Our DFT code projects the states on free atoms' orbitals, made orthogonal by Löwdin's method, and our own script averages over energy, so counts and shares are approximate.", "A shell's centre is the mean energy of the middle 80% of its filled states, over all its element's atoms, and its marks are the means around their 10% and 90% points. Its count includes its share of the bonds, so a formally empty shell has one too.", "What a shell has below the lowest energy that is counted, as in the 2s bands of N, O and F, is left out, so its count can be short.", "Energies are from the valence-band top, and states are counted down to −12 eV, or −17 for Tl 6s. A shell may have gaps between its marks, so its centre is a mean and needn't be a level. Weight in a distant band can pull a mark far out, and the centre too.", "The shares of the highest filled and the lowest empty state are means over any states that are degenerate with them. Those within 0.3 eV can differ, since a flatter band nearby can outweigh that state.", "The rest of the states lies in shells that aren't named, such as most elements' outer s, or in no orbital, as between the atoms. Most metals' empty p shells aren't projected on, so their neighbours' counts and shares take in part of that weight.", "These states are calculated without spin–orbit coupling, which would split Re 5d and Tl 6p."], "caution": "The crystal's structure or ground state is in some doubt; see the notes after the results.", "structure": {"cell": {"a": 7.042, "c": 8.934}, "sites": [["Tl", "4b", 0, 0.5, 0], ["Re", "2a", 0, 0, 0.2284], ["O", "2a", 0, 0, 0.0406], ["Cl", "2a", 0, 0, 0.5014], ["Cl", "8c", 0.2383, 0.2383, 0.2527]], "relaxed_in": "r²SCAN+rVV10", "starting_structure": "a calculated one from the Alexandria database"}, "values": {"filled_shells": {"Tl 6s": {"electrons_per_atom": 2.0, "centre_eV": -4.24, "lower_mark_eV": -6.3, "upper_mark_eV": -2.0}, "Tl 6p": {"electrons_per_atom": 0.5, "centre_eV": -3.81, "lower_mark_eV": -5.9, "upper_mark_eV": -1.6}, "Re 5d": {"electrons_per_atom": 4.8, "centre_eV": -4.31, "lower_mark_eV": -6.6, "upper_mark_eV": -0.1}, "O 2p": {"electrons_per_atom": 4.4, "centre_eV": -5.63, "lower_mark_eV": -6.7, "upper_mark_eV": -3.2}, "Cl 3p": {"electrons_per_atom": 5.3, "centre_eV": -3.48, "lower_mark_eV": -5.7, "upper_mark_eV": -2.0}}, "shares_within_0.3_eV_of_the_valence_band_top_percent": {"Re 5d": 64, "Cl 3p": 30, "Tl 6p": 3, "Tl 6s": 2, "the rest": 1}, "shares_within_0.3_eV_of_the_conduction_band_bottom_percent": {"Re 5d": 60, "O 2p": 24, "Cl 3p": 10, "Tl 6p": 4, "the rest": 2}, "shares_of_the_highest_filled_state_percent": {"Re 5d": 66, "Cl 3p": 31, "Tl 6p": 1, "the rest": 1}, "shares_of_the_lowest_empty_state_percent": {"Re 5d": 61, "O 2p": 25, "Tl 6p": 6, "Cl 3p": 5, "the rest": 2}}, "ground_state": {"method": "r²SCAN+rVV10", "program": "our DFT code", "energy_above_hull_meV_per_atom": 68, "magnetic_order": "none"}, "notes_on_the_results": {"notes": ["The remaining notes are on the crystal's structure and ground state.", "At its size, the gap in r²SCAN+rVV10 is typically 20 to 40% too narrow, by our tests, and can be under half the real one."]}, "run_times": {"this_property": ["Our DFT code, r²SCAN+rVV10 single point with density of states (9 atoms, 6×6×6 k-mesh, 11×11×11 k-mesh for the density of states): 40 s on 16 vCPUs (Intel Xeon)."]}}